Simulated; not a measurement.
{"formula": "Na2CN2", "space_group": "C2/m", "property": "large polarons", "method": {"name": "r²SCAN, by Fröhlich's model and Feynman's solution of it, from the band masses, the Born charges and the vibrations at Γ", "program": "our DFT code", "known_error": "In our tests on six simple semiconductors and halides, the electrons' coupling lay within 20% of the value that follows from measurements in five (listed by Devreese, arXiv:cond-mat/0004497) and was half of it in CuCl (whose measured phonon we took from memory), and holes, edges of d or f bands and compounds of Pb, Bi or Po weren't tested."}, "notes": ["Masses are in electron masses, at the polar phonons' energy from each band edge, and α is the Fröhlich coupling. The model leaves out short-range forces, which can trap a carrier whatever its α.", "Here k is in the reciprocal vectors of the cell that is given.", "The remaining notes are on the crystal's structure and ground state.", "The gap in r²SCAN is typically 20 to 30% too narrow, by our tests."], "caution": "Some of these results are doubtful; see the notes after them.", "values": {"electron_frohlich_coupling": 3.11, "electron_polaron_binding_meV": 157, "electron_polaron_mass_m_e": 1.3, "hole_frohlich_coupling": 6.25, "hole_polaron_binding_meV": null, "hole_polaron_mass_m_e": null, "mean_longitudinal_polar_phonon_meV": 48}, "structure": {"cell": {"a": 5.016, "b": 4.953, "c": 5.439, "beta": 108.99}, "sites": [["Na", "4i", 0.3224, 0, 0.693], ["C", "2a", 0, 0, 0], ["N", "4i", 0.1625, 0, 0.2259]], "relaxed_in": "r²SCAN", "starting_structure": "a calculated one from the Materials Project"}, "ground_state": {"method": "r²SCAN", "program": "our DFT code", "energy_above_hull_meV_per_atom": 0, "magnetic_order": "none"}, "notes_on_the_results": {"notes": ["ε∞ is 2.64 and ε₀ is 6.12, and 1/ε∞ − 1/ε₀, as a mean over directions, is 0.219. The longitudinal polar modes that screen most lie at about 42 meV.", "Electrons, at Γ: the conductivity mass is 0.68, and α uses ⟨√m⟩² = 0.69. Summed over the polar modes, α is 3.11, and with a mean phonon of 48 meV the length √(ħ/2mω) is 10.7 Å. The polaron is bound by 157 meV, and its mass is 1.3.", "Holes, at the zone-boundary point k = (0, 0, 0.5): the conductivity mass is 2.6, and α uses ⟨√m⟩² = 2.7. Summed over the polar modes, α is 6.25, and with a mean phonon of 48 meV the length √(ħ/2mω) is 5.4 Å. The polaron is bound by 339 meV, and its mass is 29. The polaron's binding and mass count as no value, since so strongly coupled a carrier may well trap itself and hop, which a large polaron's model doesn't describe.", "The remaining notes are on the crystal's structure and ground state.", "Only estimates put some other structures of this formula higher, so one may still be lower. They rest partly on a stored DFT result in ABINIT's r²SCAN, shifted by a fit to the scale of our DFT code's r²SCAN, and partly on a structure that a learned potential relaxed, and DFT didn't."]}, "run_times": {"this_property": ["Our DFT code, r²SCAN DFPT Γ-point phonons, permittivity and Born charges with their ground state (5 atoms, 144 k-points, further k-points of its own for the field's response): 11 s on 16 vCPUs (AMD EPYC).", "Our DFT code, r²SCAN single point with band energies, 5 runs (5 atoms, 144 k-points): from 4 s (bands at 15 k-points) to 7 s (bands at 105 k-points) on 4 vCPUs, summing to 30 s.", "Together these used 4.9 vCPU-minutes."]}}